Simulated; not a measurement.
{"formula": "C14H8ClCrHgNO3", "space_group": "P2_1", "property": "orbital make-up of the electronic states", "method": {"name": "r²SCAN+rVV10, with Löwdin's projections of the states", "program": "our DFT code", "known_error": "In our tests on 61 crystals, our DFT code and VASP agreed within 0.05 eV on a centre and 1 point on a share nine times in ten, but another choice of orbitals often changes a share by 10 to 60% of itself, and typically moves a centre by 0.1 eV, or by 0.3 for an early metal's d and 0.7 for a metal's p."}, "notes": ["Our DFT code projects the states on free atoms' orbitals, made orthogonal by Löwdin's method, and our own script averages over energy, so counts and shares are approximate.", "A shell's centre is the mean energy of the middle 80% of its filled states, over all its element's atoms, and its marks are the means around their 10% and 90% points. Its count includes its share of the bonds, so a formally empty shell has one too.", "Energies are from the valence-band top, and states are counted down to −12 eV, or −17 for Hg 5d. A shell may have gaps between its marks, so its centre is a mean and needn't be a level. Weight in a distant band can pull a mark far out, and the centre too.", "The shares of the highest filled and the lowest empty state are means over any states that are degenerate with them. Those within 0.3 eV can differ, since a flatter band nearby can outweigh that state.", "The rest of the states lies in shells that aren't named, such as most elements' outer s, or in no orbital, as between the atoms. Most metals' empty p shells aren't projected on, so their neighbours' counts and shares take in part of that weight.", "These states are calculated without spin–orbit coupling, which would split Hg 5d.", "The remaining notes are on the crystal's structure and ground state.", "In a crystal of molecules, the gap in r²SCAN+rVV10 was typically 35 to 45% narrower than by G₀W₀ in our tests."], "caution": "Some of these results are doubtful; see the notes after them.", "values": {"filled_shells": {"N 2p": {"electrons_per_atom": 3.6, "centre_eV": -4.28, "lower_mark_eV": -9.7, "upper_mark_eV": -1.1}, "H 1s": {"electrons_per_atom": 0.7, "centre_eV": -6.56, "lower_mark_eV": -10.5, "upper_mark_eV": -3.9}, "Cr 3d": {"electrons_per_atom": 5.2, "centre_eV": -1.33, "lower_mark_eV": -5.8, "upper_mark_eV": 0.0}, "Hg 5d": {"electrons_per_atom": 9.8, "centre_eV": -6.18, "lower_mark_eV": -7.4, "upper_mark_eV": -4.9}, "C 2p": {"electrons_per_atom": 2.7, "centre_eV": -5.49, "lower_mark_eV": -9.8, "upper_mark_eV": -1.9}, "O 2p": {"electrons_per_atom": 4.5, "centre_eV": -5.99, "lower_mark_eV": -8.8, "upper_mark_eV": -2.7}, "Cl 3p": {"electrons_per_atom": 5.6, "centre_eV": -2.4, "lower_mark_eV": -4.7, "upper_mark_eV": -1.6}}, "shares_within_0.3_eV_of_the_valence_band_top_percent": {"Cr 3d": 57, "C 2p": 22, "O 2p": 18, "the rest": 2}, "shares_within_0.3_eV_of_the_conduction_band_bottom_percent": {"C 2p": 74, "N 2p": 12, "Cr 3d": 6, "O 2p": 2, "the rest": 6}, "shares_of_the_highest_filled_state_percent": {"Cr 3d": 57, "C 2p": 22, "O 2p": 17, "N 2p": 1, "the rest": 2}, "shares_of_the_lowest_empty_state_percent": {"C 2p": 73, "N 2p": 13, "Cr 3d": 5, "O 2p": 2, "the rest": 6}}, "structure": {"cell": {"a": 7.392, "b": 7.179, "c": 12.939, "beta": 98.91}, "sites": [["N", "2a", 0.0373, -0.0061, 0.2668], ["H", "2a", 0.0941, 0.3375, 0.0184], ["H", "2a", 0.2068, 0.3856, 0.7038], ["H", "2a", 0.2019, 0.9881, 0.0386], ["H", "2a", 0.2174, 0.892, 0.6608], ["H", "2a", 0.307, 0.2828, 0.8886], ["H", "2a", 0.2842, 0.7799, 0.8454], ["H", "2a", 0.4337, 0.1094, 0.0927], ["H", "2a", 0.4428, 0.8321, 0.5406], ["Cr", "2a", 0.3885, 0.4265, 0.2388], ["Hg", "2a", 0.1658, 0.1491, 0.4406], ["C", "2a", 0.0575, 0.3805, 0.9376], ["C", "2a", 0.1211, 0.4077, 0.7638], ["C", "2a", 0.1094, 0.9668, 0.0946], ["C", "2a", 0.1417, 0.4623, 0.2154], ["C", "2a", 0.1529, 0.0243, 0.1987], ["C", "2a", 0.1759, 0.35, 0.8661], ["C", "2a", 0.327, 0.1218, 0.2398], ["C", "2a", 0.341, 0.8138, 0.6879], ["C", "2a", 0.3644, 0.1861, 0.346], ["C", "2a", 0.3785, 0.7515, 0.7914], ["C", "2a", 0.3993, 0.5592, 0.121], ["C", "2a", 0.4324, 0.6409, 0.3137], ["C", "2a", 0.4581, 0.1539, 0.1733], ["C", "2a", 0.4706, 0.7798, 0.6199], ["O", "2a", 0.0163, 0.9734, 0.8043], ["O", "2a", 0.4039, 0.648, 0.046], ["O", "2a", 0.4697, 0.7745, 0.3628], ["Cl", "2a", 0.0583, 0.6073, 0.4531]], "relaxed_in": "r²SCAN+rVV10", "starting_structure": "a measured one from the Crystallography Open Database"}, "ground_state": {"method": "r²SCAN+rVV10", "program": "our DFT code", "energy_above_hull_meV_per_atom": 365, "magnetic_order": "none"}, "notes_on_the_results": {"notes": ["What a shell has below the lowest energy that is counted, as in the 2s bands of N, O and F, is left out, so its count can be short. That limit may run through a band here, so the marks and centres of H 1s may depend on it.", "The remaining notes are on the crystal's structure and ground state.", "Its volume ends 6% smaller than in the measured structure from which it began. The calculation leaves out thermal and zero-point expansion."]}, "run_times": {"this_property": ["Our DFT code, r²SCAN+rVV10 single point with density of states (58 atoms, 48 k-points, 320-point k-mesh for the density of states): 8.0 min on 16 vCPUs (Intel Xeon)."]}}